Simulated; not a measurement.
{"formula": "Ac4AuI5", "space_group": "C2/m", "property": "orbital make-up of the electronic states", "method": {"name": "r²SCAN+rVV10, with Löwdin's projections of the states", "program": "our DFT code", "known_error": "In our tests on 61 crystals, our DFT code and VASP agreed within 0.05 eV on a centre and 1 point on a share nine times in ten, but another choice of orbitals often changes a share by 10 to 60% of itself, and typically moves a centre by 0.1 eV, or by 0.3 for an early metal's d and 0.7 for a metal's p."}, "notes": ["Our DFT code projects the states on free atoms' orbitals, made orthogonal by Löwdin's method, and our own script averages over energy, so counts and shares are approximate.", "A shell's centre is the mean energy of the middle 80% of its filled states, over all its element's atoms, and its marks are the means around their 10% and 90% points. Its count includes its share of the bonds, so a formally empty shell has one too.", "Energies are from the Fermi level, and states are counted down to −12 eV, or −17 for Ac 6d and I 5p. A shell may have gaps between its marks, so its centre is a mean and needn't be a level. Weight in a distant band can pull a mark far out, and the centre too.", "Densities of states are of both spins, and are converged to about 5%, except beside narrow peaks and in dips. Those at the Fermi level are averaged over about 0.1 eV, so beside a steep edge they take in its tail.", "The rest of the states lies in shells that aren't named, such as most elements' outer s, or in no orbital, as between the atoms. Most metals' empty p shells aren't projected on, so their neighbours' counts and shares take in part of that weight.", "The d shell of Ac is wide enough to take in part of the neighbours' states, so its weight in the filled states and at the Fermi level can be too high.", "The f shell of Ac is empty in the free atom, so its count is mixed in from other states, and its weight in the filled states and at the Fermi level depends much on the projection.", "These states are calculated without spin–orbit coupling, which would split Au 5d and I 5p."], "structure": {"cell": {"a": 20.472, "b": 4.472, "c": 9.542, "beta": 104.07}, "sites": [["Au", "2a", 0, 0, 0], ["Ac", "4i", 0.1562, 0, 0.0774], ["Ac", "4i", 0.496, 0, 0.7783], ["I", "2c", 0, 0, 0.5], ["I", "4i", 0.3297, 0, 0.1907], ["I", "4i", 0.3251, 0, 0.6471]], "relaxed_in": "r²SCAN+rVV10", "starting_structure": "a calculated one from the Alexandria database"}, "values": {"filled_shells": {"Au 5d": {"electrons_per_atom": 9.3, "centre_eV": -5.34, "lower_mark_eV": -5.6, "upper_mark_eV": -5.1}, "Ac 6d": {"electrons_per_atom": 2.2, "centre_eV": null, "lower_mark_eV": null, "upper_mark_eV": -0.2}, "Ac 5f": {"electrons_per_atom": 0.3, "centre_eV": -3.64, "lower_mark_eV": -5.4, "upper_mark_eV": -0.5}, "I 5p": {"electrons_per_atom": 5.2, "centre_eV": -4.65, "lower_mark_eV": -5.6, "upper_mark_eV": -3.9}}, "states_at_the_fermi_level_per_eV_per_atom": 0.38, "mean_states_per_eV_per_atom_in_ranges_from_the_fermi_level": {"−1.5 to 0 eV": 0.4, "−0.3 to 0 eV": 0.54, "0 to 0.3 eV": 0.45, "0 to 1.5 eV": 0.56}, "shares_at_the_fermi_level_percent": {"Ac 6d": 78, "Ac 5f": 6, "I 5p": 4, "Au 5d": 2, "the rest": 9}, "states_at_the_fermi_level_per_eV_per_atom_of_its_element": {"Au 5d": 0.09, "Ac 6d": 0.74, "Ac 5f": 0.054, "I 5p": 0.032}}, "ground_state": {"method": "r²SCAN+rVV10", "program": "our DFT code", "energy_above_hull_meV_per_atom": 24, "magnetic_order": "none"}, "notes_on_the_results": {"notes": ["Part of Ac 6d lies far down, among the s bands, which pull its lower mark down to −9.2 eV, and can pull its centre too, which comes out at −2.89 eV, so neither is given as a value.", "Within 1.5 eV of the Fermi level the density of states, per eV and atom and averaged over about 0.1 eV, is highest (0.78) at the upper end of that range. Unaveraged, it is under 0.002, as in a gap or a very light band, from about −3.58 to −1.48 eV."]}, "run_times": {"this_property": ["Our DFT code, r²SCAN+rVV10 single point with density of states (10 atoms, 256 k-points, 1,575-point k-mesh for the density of states): 2.7 min on 16 vCPUs (Intel Xeon)."]}}